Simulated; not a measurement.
{"material": "amorphous Be₀.₈La₀.₂O₁.₁ on GaN", "family": "amorphous insulators on GaN and silicon carbide", "design": {"channel": "GaN", "host": "Be", "guest": "La", "share": 0.2, "nitrogen": 0}, "what": "one periodic stack of amorphous Be₀.₈La₀.₂O₁.₁ and GaN(0001), with two interfaces", "formula": "Be56Ga120La14H18N120O86", "method": "Quenched from the melt with the learned potential PET-MAD, and partly relaxed in r²SCAN with the channel's inner planes held. The barriers use this stack's line-up, HSE06 edges for the channel, and dielectric-dependent PBE0 edges for the vibrating glass. The channel is two mirrored halves, whose backs are capped with hydrogen and face each other across a gap.", "check_against_measurements": {"summary": "Barriers for holes were compared with 18 photoemission values from three groups, mostly of simple oxides on GaN. A change of insulator within one group's values was 0.63 eV off, against 1.03 eV for predicting no change, but among the metal oxides alone it was hardly better than predicting no change. Barriers for electrons failed the same check (1.6 eV off, no better than no change), and oxynitrides, the interface's own dipole and the other properties are unchecked.", "properties": {"barrier for holes": {"bar": "missed, with an error in a change of 0.63 eV, where 0.5 was allowed and predicting no change gives 1.03", "least_change_taken_as_resolved": "0.65 eV"}}, "failed": {"barrier for electrons": "an error in a change of 1.63 eV, against a bar of 0.50 and 1.60 for predicting no change"}}, "known_limit": "Against 12 measured cases on GaN and SiC, ten of this method's conduction edges were within about 0.8 eV, as often high as low. MgO's was about 3 eV too low, and that of an oxide of Al and Ti 1.5 eV too high. So a change in the barrier for electrons between insulators was no better than predicting none.", "caveats": ["By our own rule, a cell is partly crystallised if its cations' strongest Bragg peak is over half a perfect crystal's. Glassy ones have 0.15 to 0.4 of it, and some lie between.", "The hybrid's gaps of these glasses can miss those of real films by about 2 eV either way. Silica's is 9.9 eV against a measured 8.9 (Afanas'ev and Stesmans, 2000), and MgO's barriers on GaN are 2.3 eV for holes and 0.1 for electrons, against a measured 1.2 and 2.8 (Supardan and colleagues, 2019)."], "quench_ps": 14.4, "partly_crystallised": false, "strongest_bragg_peak_of_the_cations": 0.097, "barriers_ev": {"electrons": 2.47, "holes": 1.431}, "r2scan_gap_at_one_k_point_ev": 2.337, "largest_force_left_ev_angstrom": 0.098, "structure_from_learned_potential": {"lattice_angstrom": [[9.567, 5.524, 0.0], [-9.567, 5.524, 0.0], [0.0, 0.0, 46.481]], "sites_fractional": [["Ga", 0.0045, 0.5045, 0.6043], ["Ga", 0.1676, 0.8329, 0.603], ["Ga", 0.0025, 0.0038, 0.6038], ["Ga", 0.1733, 0.3391, 0.6048], ["Ga", 0.3371, 0.6675, 0.6036], ["Ga", 0.3393, 0.1705, 0.6059], ["Ga", 0.5033, 0.5032, 0.6015], ["Ga", 0.6764, 0.8353, 0.604], ["Ga", 0.5087, 0.9996, 0.6028], ["Ga", 0.6726, 0.3313, 0.6032], ["Ga", 0.8395, 0.6687, 0.603], ["Ga", 0.8395, 0.1679, 0.6015], ["N", 0.172, 0.6689, 0.5893], ["N", 0.3392, 0.002, 0.5915], ["N", 0.1725, 0.1705, 0.5911], ["N", 0.3358, 0.5016, 0.5886], ["N", 0.5071, 0.8324, 0.5904], ["N", 0.5052, 0.3342, 0.5905], ["N", 0.6729, 0.6688, 0.5896], ["N", 0.8369, 0.0007, 0.5886], ["N", 0.6713, 0.1665, 0.5883], ["N", 0.8362, 0.5004, 0.5898], ["N", 0.0035, 0.8381, 0.5896], ["N", 0.0058, 0.3376, 0.5907], ["Ga", 0.1674, 0.6668, 0.5478], ["Ga", 0.334, 0.0006, 0.5485], ["Ga", 0.1677, 0.1675, 0.5486], ["Ga", 0.333, 0.5, 0.5474], ["Ga", 0.5009, 0.8328, 0.548], ["Ga", 0.5004, 0.3328, 0.5481], ["Ga", 0.6677, 0.6673, 0.5476], ["Ga", 0.8336, 0.9996, 0.5473], ["Ga", 0.6671, 0.1667, 0.5471], ["Ga", 0.8337, 0.4999, 0.5479], ["Ga", 0.0004, 0.8343, 0.5477], ["Ga", 0.0014, 0.3345, 0.5481], ["N", 0.0, 0.5, 0.534], ["N", 0.1667, 0.8333, 0.534], ["N", 0.0, 0.0, 0.534], ["N", 0.1667, 0.3333, 0.534], ["N", 0.3333, 0.6667, 0.534], ["N", 0.3333, 0.1667, 0.534], ["N", 0.5, 0.5, 0.534], ["N", 0.6667, 0.8333, 0.534], ["N", 0.5, 0.0, 0.534], ["N", 0.6667, 0.3333, 0.534], ["N", 0.8333, 0.6667, 0.534], ["N", 0.8333, 0.1667, 0.534], ["Ga", 0.0, 0.5, 0.4919], ["Ga", 0.1667, 0.8333, 0.4919], ["Ga", 0.0, 0.0, 0.4919], ["Ga", 0.1667, 0.3333, 0.4919], ["Ga", 0.3333, 0.6667, 0.4919], ["Ga", 0.3333, 0.1667, 0.4919], ["Ga", 0.5, 0.5, 0.4919], ["Ga", 0.6667, 0.8333, 0.4919], ["Ga", 0.5, 0.0, 0.4919], ["Ga", 0.6667, 0.3333, 0.4919], ["Ga", 0.8333, 0.6667, 0.4919], ["Ga", 0.8333, 0.1667, 0.4919], ["N", 0.1667, 0.6667, 0.4781], ["N", 0.3333, 1.0, 0.4781], ["N", 0.1667, 0.1667, 0.4781], ["N", 0.3333, 0.5, 0.4781], ["N", 0.5, 0.8333, 0.4781], ["N", 0.5, 0.3333, 0.4781], ["N", 0.6667, 0.6667, 0.4781], ["N", 0.8333, 1.0, 0.4781], ["N", 0.6667, 0.1667, 0.4781], ["N", 0.8333, 0.5, 0.4781], ["N", 0.0, 0.8333, 0.4781], ["N", 1.0, 0.3333, 0.4781], ["Ga", 0.1667, 0.6667, 0.436], ["Ga", 0.3333, 1.0, 0.436], ["Ga", 0.1667, 0.1667, 0.436], ["Ga", 0.3333, 0.5, 0.436], ["Ga", 0.5, 0.8333, 0.436], ["Ga", 0.5, 0.3333, 0.436], ["Ga", 0.6667, 0.6667, 0.436], ["Ga", 0.8333, 1.0, 0.436], ["Ga", 0.6667, 0.1667, 0.436], ["Ga", 0.8333, 0.5, 0.436], ["Ga", 0.0, 0.8333, 0.436], ["Ga", 1.0, 0.3333, 0.436], ["N", 0.0, 0.5, 0.4222], ["N", 0.1667, 0.8333, 0.4222], ["N", 0.0, 0.0, 0.4222], ["N", 0.1667, 0.3333, 0.4222], ["N", 0.3333, 0.6667, 0.4222], ["N", 0.3333, 0.1667, 0.4222], ["N", 0.5, 0.5, 0.4222], ["N", 0.6667, 0.8333, 0.4222], ["N", 0.5, 0.0, 0.4222], ["N", 0.6667, 0.3333, 0.4222], ["N", 0.8333, 0.6667, 0.4222], ["N", 0.8333, 0.1667, 0.4222], ["Ga", 0.0, 0.5, 0.3801], ["Ga", 0.1667, 0.8333, 0.3801], ["Ga", 0.0, 0.0, 0.3801], ["Ga", 0.1667, 0.3333, 0.3801], ["Ga", 0.3333, 0.6667, 0.3801], ["Ga", 0.3333, 0.1667, 0.3801], ["Ga", 0.5, 0.5, 0.3801], ["Ga", 0.6667, 0.8333, 0.3801], ["Ga", 0.5, 0.0, 0.3801], ["Ga", 0.6667, 0.3333, 0.3801], ["Ga", 0.8333, 0.6667, 0.3801], ["Ga", 0.8333, 0.1667, 0.3801], ["N", 0.1667, 0.6667, 0.3664], ["N", 0.3333, 1.0, 0.3664], ["N", 0.1667, 0.1667, 0.3664], ["N", 0.3333, 0.5, 0.3664], ["N", 0.5, 0.8333, 0.3664], ["N", 0.5, 0.3333, 0.3664], ["N", 0.6667, 0.6667, 0.3664], ["N", 0.8333, 1.0, 0.3664], ["N", 0.6667, 0.1667, 0.3664], ["N", 0.8333, 0.5, 0.3664], ["N", 0.0, 0.8333, 0.3664], ["N", 1.0, 0.3333, 0.3664], ["H", 0.3333, 1.0, 0.3444], ["H", 0.1667, 0.1667, 0.3444], ["H", 0.3333, 0.5, 0.3444], ["H", 0.5, 0.8333, 0.3444], ["H", 0.6667, 0.6667, 0.3444], ["H", 0.6667, 0.1667, 0.3444], ["H", 0.8333, 0.5, 0.3444], ["H", 0.0, 0.8333, 0.3444], ["H", 1.0, 0.3333, 0.3444], ["Ga", 0.003, 0.4996, 0.0031], ["Ga", 0.1728, 0.8454, 0.0007], ["Ga", 0.0014, 0.0002, 0.9984], ["Ga", 0.1652, 0.3318, 0.0011], ["Ga", 0.3342, 0.6642, 0.0002], ["Ga", 0.3322, 0.168, 0.0013], ["Ga", 0.5066, 0.4952, 0.0012], ["Ga", 0.6681, 0.8265, 0.9975], ["Ga", 0.5001, 0.9937, 0.9995], ["Ga", 0.6725, 0.3279, 0.0019], ["Ga", 0.8337, 0.6613, 0.999], ["Ga", 0.8368, 0.1621, 0.9979], ["N", 0.1693, 0.6723, 0.0135], ["N", 0.3401, 0.0052, 0.0146], ["N", 0.1642, 0.1657, 0.0149], ["N", 0.3379, 0.4977, 0.0133], ["N", 0.5033, 0.8282, 0.0132], ["N", 0.5043, 0.3287, 0.0144], ["N", 0.6698, 0.6638, 0.0139], ["N", 0.8323, 0.9955, 0.012], ["N", 0.6686, 0.1589, 0.0133], ["N", 0.8362, 0.4998, 0.015], ["N", 0.9973, 0.8309, 0.0129], ["N", 0.9997, 0.3301, 0.0149], ["Ga", 0.1675, 0.6682, 0.0559], ["Ga", 0.3348, 0.001, 0.0562], ["Ga", 0.1658, 0.1662, 0.0562], ["Ga", 0.3341, 0.4997, 0.0558], ["Ga", 0.5012, 0.8328, 0.0553], ["Ga", 0.5004, 0.3325, 0.0563], ["Ga", 0.6676, 0.6671, 0.0557], ["Ga", 0.8332, 0.9994, 0.0548], ["Ga", 0.6671, 0.1649, 0.0555], ["Ga", 0.8336, 0.5009, 0.0565], ["Ga", 0.9991, 0.833, 0.0553], ["Ga", 0.9995, 0.3319, 0.0564], ["N", 0.0, 0.5, 0.0696], ["N", 0.1667, 0.8333, 0.0696], ["N", 0.0, 0.0, 0.0696], ["N", 0.1667, 0.3333, 0.0696], ["N", 0.3333, 0.6667, 0.0696], ["N", 0.3333, 0.1667, 0.0696], ["N", 0.5, 0.5, 0.0696], ["N", 0.6667, 0.8333, 0.0696], ["N", 0.5, 0.0, 0.0696], ["N", 0.6667, 0.3333, 0.0696], ["N", 0.8333, 0.6667, 0.0696], ["N", 0.8333, 0.1667, 0.0696], ["Ga", 0.0, 0.5, 0.1118], ["Ga", 0.1667, 0.8333, 0.1118], ["Ga", 0.0, 0.0, 0.1118], ["Ga", 0.1667, 0.3333, 0.1118], ["Ga", 0.3333, 0.6667, 0.1118], ["Ga", 0.3333, 0.1667, 0.1118], ["Ga", 0.5, 0.5, 0.1118], ["Ga", 0.6667, 0.8333, 0.1118], ["Ga", 0.5, 0.0, 0.1118], ["Ga", 0.6667, 0.3333, 0.1118], ["Ga", 0.8333, 0.6667, 0.1118], ["Ga", 0.8333, 0.1667, 0.1118], ["N", 0.1667, 0.6667, 0.1255], ["N", 0.3333, 1.0, 0.1255], ["N", 0.1667, 0.1667, 0.1255], ["N", 0.3333, 0.5, 0.1255], ["N", 0.5, 0.8333, 0.1255], ["N", 0.5, 0.3333, 0.1255], ["N", 0.6667, 0.6667, 0.1255], ["N", 0.8333, 1.0, 0.1255], ["N", 0.6667, 0.1667, 0.1255], ["N", 0.8333, 0.5, 0.1255], ["N", 0.0, 0.8333, 0.1255], ["N", 1.0, 0.3333, 0.1255], ["Ga", 0.1667, 0.6667, 0.1676], ["Ga", 0.3333, 1.0, 0.1676], ["Ga", 0.1667, 0.1667, 0.1676], ["Ga", 0.3333, 0.5, 0.1676], ["Ga", 0.5, 0.8333, 0.1676], ["Ga", 0.5, 0.3333, 0.1676], ["Ga", 0.6667, 0.6667, 0.1676], ["Ga", 0.8333, 1.0, 0.1676], ["Ga", 0.6667, 0.1667, 0.1676], ["Ga", 0.8333, 0.5, 0.1676], ["Ga", 0.0, 0.8333, 0.1676], ["Ga", 1.0, 0.3333, 0.1676], ["N", 0.0, 0.5, 0.1814], ["N", 0.1667, 0.8333, 0.1814], ["N", 0.0, 0.0, 0.1814], ["N", 0.1667, 0.3333, 0.1814], ["N", 0.3333, 0.6667, 0.1814], ["N", 0.3333, 0.1667, 0.1814], ["N", 0.5, 0.5, 0.1814], ["N", 0.6667, 0.8333, 0.1814], ["N", 0.5, 0.0, 0.1814], ["N", 0.6667, 0.3333, 0.1814], ["N", 0.8333, 0.6667, 0.1814], ["N", 0.8333, 0.1667, 0.1814], ["Ga", 0.0, 0.5, 0.2235], ["Ga", 0.1667, 0.8333, 0.2235], ["Ga", 0.0, 0.0, 0.2235], ["Ga", 0.1667, 0.3333, 0.2235], ["Ga", 0.3333, 0.6667, 0.2235], ["Ga", 0.3333, 0.1667, 0.2235], ["Ga", 0.5, 0.5, 0.2235], ["Ga", 0.6667, 0.8333, 0.2235], ["Ga", 0.5, 0.0, 0.2235], ["Ga", 0.6667, 0.3333, 0.2235], ["Ga", 0.8333, 0.6667, 0.2235], ["Ga", 0.8333, 0.1667, 0.2235], ["N", 0.1667, 0.6667, 0.2373], ["N", 0.3333, 1.0, 0.2373], ["N", 0.1667, 0.1667, 0.2373], ["N", 0.3333, 0.5, 0.2373], ["N", 0.5, 0.8333, 0.2373], ["N", 0.5, 0.3333, 0.2373], ["N", 0.6667, 0.6667, 0.2373], ["N", 0.8333, 1.0, 0.2373], ["N", 0.6667, 0.1667, 0.2373], ["N", 0.8333, 0.5, 0.2373], ["N", 0.0, 0.8333, 0.2373], ["N", 1.0, 0.3333, 0.2373], ["H", 0.3333, 1.0, 0.2592], ["H", 0.1667, 0.1667, 0.2592], ["H", 0.3333, 0.5, 0.2592], ["H", 0.5, 0.8333, 0.2592], ["H", 0.6667, 0.6667, 0.2592], ["H", 0.6667, 0.1667, 0.2592], ["H", 0.8333, 0.5, 0.2592], ["H", 0.0, 0.8333, 0.2592], ["H", 1.0, 0.3333, 0.2592], ["Be", 0.0328, 0.8828, 0.7903], ["O", 0.1759, 0.0424, 0.9147], ["Be", 0.526, 0.9586, 0.8475], ["Be", 0.0495, 0.6621, 0.8213], ["O", 0.251, 0.9592, 0.8702], ["Be", 0.4062, 0.9926, 0.9361], ["O", 0.7574, 0.4865, 0.7084], ["O", 0.6965, 0.6723, 0.6874], ["O", 0.3603, 0.3149, 0.7047], ["Be", 0.3613, 0.0903, 0.8529], ["O", 0.1439, 0.5294, 0.9174], ["Be", 0.6585, 0.5388, 0.8994], ["Be", 0.6254, 0.225, 0.8447], ["O", 0.4999, 0.7869, 0.918], ["Be", 0.2703, 0.2996, 0.9502], ["O", 0.8985, 0.2376, 0.8166], ["O", 0.4939, 0.0742, 0.84], ["O", 0.4529, 0.1187, 0.9168], ["O", 0.4855, 0.8934, 0.7478], ["O", 0.2122, 0.7695, 0.7466], ["O", 0.1768, 0.3586, 0.9606], ["O", 0.8882, 0.8443, 0.7737], ["O", 0.2018, 0.3716, 0.6446], ["Be", 0.89, 0.2036, 0.7034], ["O", 0.6464, 0.3214, 0.8191], ["Be", 0.3226, 0.5358, 0.7586], ["O", 0.6192, 0.4038, 0.9184], ["O", 0.0518, 0.3239, 0.8832], ["Be", 0.8593, 0.3332, 0.9578], ["O", 0.9913, 0.9594, 0.8735], ["Be", 0.9226, 0.5954, 0.7144], ["O", 0.3666, 0.5371, 0.6861], ["Be", 0.7383, 0.7781, 0.7593], ["O", 0.6352, 0.9448, 0.8315], ["O", 0.8173, 0.2789, 0.7152], ["Be", 0.4885, 0.3871, 0.9352], ["Be", 0.6347, 0.2573, 0.7887], ["O", 0.6523, 0.59, 0.8171], ["Be", 0.8304, 0.8831, 0.8784], ["La", 0.4615, 0.3721, 0.8293], ["Be", 0.4038, 0.0453, 0.8085], ["O", 0.0511, 0.2747, 0.7125], ["O", 0.4976, 0.3698, 0.7716], ["Be", 0.0678, 0.1759, 0.7356], ["La", 0.8175, 0.5664, 0.7856], ["Be", 0.1011, 0.3681, 0.7435], ["Be", 0.0629, 0.8211, 0.7033], ["O", 0.3414, 0.1726, 0.6463], ["Be", 0.3559, 0.5097, 0.6512], ["Be", 0.3465, 0.8116, 0.7302], ["Be", 0.2298, 0.335, 0.786], ["O", 0.9831, 0.0224, 0.7307], ["Be", 0.7766, 0.431, 0.8747], ["O", 0.7716, 0.3362, 0.7722], ["La", 0.5188, 0.708, 0.8225], ["O", 0.7781, 0.9223, 0.9053], ["Be", 0.4262, 0.8448, 0.8991], ["La", 0.1081, 0.4126, 0.836], ["La", 0.3575, 0.5443, 0.9007], ["O", 0.0267, 0.0259, 0.9594], ["O", 0.5408, 0.009, 0.6431], ["O", 0.3038, 0.1891, 0.9629], ["O", 0.811, 0.6271, 0.9577], ["La", 0.1544, 0.1682, 0.6745], ["Be", 0.029, 0.4408, 0.8949], ["Be", 0.1217, 0.611, 0.7465], ["Be", 0.6786, 0.1545, 0.6455], ["O", 0.4129, 0.223, 0.874], ["Be", 0.7578, 0.6461, 0.845], ["Be", 0.9077, 0.3462, 0.7923], ["O", 0.4712, 0.9486, 0.9611], ["O", 0.149, 0.9621, 0.7644], ["O", 0.7271, 0.3472, 0.9633], ["La", 0.548, 0.7734, 0.6825], ["Be", 0.7561, 0.6394, 0.7162], ["O", 0.5449, 0.2171, 0.7066], ["O", 0.0587, 0.7531, 0.7942], ["O", 0.1476, 0.8182, 0.6422], ["La", 0.1574, 0.5518, 0.6793], ["Be", 0.1739, 0.105, 0.8177], ["O", 0.812, 0.1424, 0.641], ["Be", 0.195, 0.8404, 0.7751], ["O", 0.6705, 0.2912, 0.6425], ["O", 0.3187, 0.8437, 0.9202], ["La", 0.3411, 0.969, 0.6689], ["O", 0.8594, 0.1949, 0.9581], ["La", 0.3647, 0.1741, 0.7427], ["Be", 0.6518, 0.8045, 0.9235], ["Be", 0.9962, 0.8982, 0.7462], ["Be", 0.7018, 0.4608, 0.9502], ["O", 0.011, 0.5393, 0.6429], ["O", 0.7053, 0.8602, 0.7295], ["O", 0.5075, 0.1172, 0.7797], ["O", 0.0328, 0.966, 0.8187], ["O", 0.1863, 0.2749, 0.7554], ["O", 0.9839, 0.0321, 0.6426], ["Be", 0.4024, 0.7965, 0.9445], ["O", 0.4939, 0.5135, 0.6408], ["O", 0.6752, 0.2727, 0.8754], ["Be", 0.1579, 0.4957, 0.9507], ["Be", 0.3232, 0.1006, 0.8988], ["O", 0.8384, 0.052, 0.689], ["Be", 0.5499, 0.2484, 0.8965], ["O", 0.7735, 0.8026, 0.8496], ["Be", 0.5395, 0.5044, 0.7549], ["O", 0.3516, 0.7908, 0.6979], ["Be", 0.0034, 0.6773, 0.6534], ["O", 0.9345, 0.4983, 0.8821], ["O", 0.9312, 0.7597, 0.7234], ["O", 0.9761, 0.3181, 0.7637], ["Be", 0.6731, 0.6492, 0.9493], ["Be", 0.8414, 0.9692, 0.7156], ["O", 0.6915, 0.6213, 0.7488], ["Be", 0.8796, 0.3612, 0.7459], ["O", 0.9246, 0.6935, 0.8408], ["La", 0.9788, 0.1164, 0.919], ["O", 0.1786, 0.9763, 0.6995], ["La", 0.5657, 0.3914, 0.6713], ["O", 0.6299, 0.6428, 0.9151], ["O", 0.4375, 0.5408, 0.7398], ["O", 0.7043, 0.5264, 0.8695], ["O", 0.0051, 0.4755, 0.9629], ["O", 0.2012, 0.5305, 0.7408], ["O", 0.0347, 0.6798, 0.6884], ["Be", 0.262, 0.8264, 0.8614], ["Be", 0.1724, 0.0333, 0.9494], ["O", 0.672, 0.7855, 0.959], ["O", 0.9657, 0.5333, 0.7403], ["Be", 0.702, 0.3179, 0.7122], ["La", 0.0714, 0.7008, 0.9345], ["La", 0.8434, 0.0195, 0.8077], ["O", 0.3164, 0.1139, 0.8205], ["O", 0.9864, 0.5025, 0.8088], ["O", 0.1824, 0.9007, 0.9626], ["O", 0.3116, 0.4984, 0.7909], ["O", 0.5554, 0.4834, 0.9624], ["O", 0.3519, 0.3615, 0.9225], ["O", 0.3484, 0.6545, 0.6431], ["O", 0.7212, 0.8428, 0.6445], ["Be", 0.7672, 0.7317, 0.658], ["Be", 0.8412, 0.0237, 0.6539], ["Be", 0.4546, 0.9604, 0.7737], ["O", 0.4125, 0.8369, 0.8663], ["Be", 0.9525, 0.8599, 0.8448], ["Be", 0.0042, 0.6592, 0.8684], ["O", 0.3742, 0.517, 0.8532], ["O", 0.3006, 0.6488, 0.9607], ["O", 0.1858, 0.2496, 0.814], ["O", 0.3352, 0.8914, 0.7954], ["Be", 0.1043, 0.9285, 0.8883], ["O", 0.8547, 0.676, 0.6433], ["Be", 0.6029, 0.8614, 0.7517], ["O", 0.1454, 0.6867, 0.8495], ["O", 0.6426, 0.8194, 0.7799], ["O", 0.0282, 0.7639, 0.8935], ["Be", 0.378, 0.4585, 0.7115]]}, "structure_after_r2scan": {"lattice_angstrom": [[9.567, 5.524, 0.0], [-9.567, 5.524, 0.0], [0.0, 0.0, 46.481]], "sites_fractional": [["Ga", 0.0008, 0.5037, 0.6044], ["Ga", 0.1641, 0.8317, 0.6036], ["Ga", 0.9978, 0.0026, 0.6037], ["Ga", 0.1692, 0.3381, 0.6049], ["Ga", 0.333, 0.6662, 0.6037], ["Ga", 0.3339, 0.1689, 0.6059], ["Ga", 0.4989, 0.5025, 0.6016], ["Ga", 0.6722, 0.8342, 0.6036], ["Ga", 0.5037, 0.9978, 0.6029], ["Ga", 0.6683, 0.3307, 0.6032], ["Ga", 0.836, 0.6682, 0.6031], ["Ga", 0.8354, 0.167, 0.6014], ["N", 0.1686, 0.6682, 0.5894], ["N", 0.3353, 0.0011, 0.5915], ["N", 0.1682, 0.1694, 0.591], ["N", 0.332, 0.5007, 0.5886], ["N", 0.5032, 0.8313, 0.5904], ["N", 0.5009, 0.3334, 0.5906], ["N", 0.6694, 0.6678, 0.5896], ["N", 0.8329, 0.9999, 0.5884], ["N", 0.6671, 0.1655, 0.5884], ["N", 0.8326, 0.4999, 0.5899], ["N", 0.0005, 0.8374, 0.5897], ["N", 0.0022, 0.3368, 0.5907], ["Ga", 0.1671, 0.6668, 0.5479], ["Ga", 0.3334, 0.0004, 0.5486], ["Ga", 0.1671, 0.1674, 0.5486], ["Ga", 0.3325, 0.4999, 0.5474], ["Ga", 0.5005, 0.8327, 0.548], ["Ga", 0.4999, 0.3328, 0.5482], ["Ga", 0.6674, 0.6672, 0.5477], ["Ga", 0.8332, 0.9996, 0.5472], ["Ga", 0.6666, 0.1665, 0.5472], ["Ga", 0.8333, 0.4999, 0.5479], ["Ga", 0.0002, 0.8343, 0.5479], ["Ga", 0.0011, 0.3346, 0.5482], ["N", 0.0, 0.5, 0.534], ["N", 0.1667, 0.8333, 0.534], ["N", 0.0, 0.0, 0.534], ["N", 0.1667, 0.3333, 0.534], ["N", 0.3333, 0.6667, 0.534], ["N", 0.3333, 0.1667, 0.534], ["N", 0.5, 0.5, 0.534], ["N", 0.6667, 0.8333, 0.534], ["N", 0.5, 0.0, 0.534], ["N", 0.6667, 0.3333, 0.534], ["N", 0.8333, 0.6667, 0.534], ["N", 0.8333, 0.1667, 0.534], ["Ga", 0.0, 0.5, 0.4919], ["Ga", 0.1667, 0.8333, 0.4919], ["Ga", 0.0, 0.0, 0.4919], ["Ga", 0.1667, 0.3333, 0.4919], ["Ga", 0.3333, 0.6667, 0.4919], ["Ga", 0.3333, 0.1667, 0.4919], ["Ga", 0.5, 0.5, 0.4919], ["Ga", 0.6667, 0.8333, 0.4919], ["Ga", 0.5, 0.0, 0.4919], ["Ga", 0.6667, 0.3333, 0.4919], ["Ga", 0.8333, 0.6667, 0.4919], ["Ga", 0.8333, 0.1667, 0.4919], ["N", 0.1667, 0.6667, 0.4781], ["N", 0.3333, 1.0, 0.4781], ["N", 0.1667, 0.1667, 0.4781], ["N", 0.3333, 0.5, 0.4781], ["N", 0.5, 0.8333, 0.4781], ["N", 0.5, 0.3333, 0.4781], ["N", 0.6667, 0.6667, 0.4781], ["N", 0.8333, 1.0, 0.4781], ["N", 0.6667, 0.1667, 0.4781], ["N", 0.8333, 0.5, 0.4781], ["N", 0.0, 0.8333, 0.4781], ["N", 1.0, 0.3333, 0.4781], ["Ga", 0.1667, 0.6667, 0.436], ["Ga", 0.3333, 1.0, 0.436], ["Ga", 0.1667, 0.1667, 0.436], ["Ga", 0.3333, 0.5, 0.436], ["Ga", 0.5, 0.8333, 0.436], ["Ga", 0.5, 0.3333, 0.436], ["Ga", 0.6667, 0.6667, 0.436], ["Ga", 0.8333, 1.0, 0.436], ["Ga", 0.6667, 0.1667, 0.436], ["Ga", 0.8333, 0.5, 0.436], ["Ga", 0.0, 0.8333, 0.436], ["Ga", 1.0, 0.3333, 0.436], ["N", 0.0, 0.5, 0.4222], ["N", 0.1667, 0.8333, 0.4222], ["N", 0.0, 0.0, 0.4222], ["N", 0.1667, 0.3333, 0.4222], ["N", 0.3333, 0.6667, 0.4222], ["N", 0.3333, 0.1667, 0.4222], ["N", 0.5, 0.5, 0.4222], ["N", 0.6667, 0.8333, 0.4222], ["N", 0.5, 0.0, 0.4222], ["N", 0.6667, 0.3333, 0.4222], ["N", 0.8333, 0.6667, 0.4222], ["N", 0.8333, 0.1667, 0.4222], ["Ga", 0.0, 0.5, 0.3801], ["Ga", 0.1667, 0.8333, 0.3801], ["Ga", 0.0, 0.0, 0.3801], ["Ga", 0.1667, 0.3333, 0.3801], ["Ga", 0.3333, 0.6667, 0.3801], ["Ga", 0.3333, 0.1667, 0.3801], ["Ga", 0.5, 0.5, 0.3801], ["Ga", 0.6667, 0.8333, 0.3801], ["Ga", 0.5, 0.0, 0.3801], ["Ga", 0.6667, 0.3333, 0.3801], ["Ga", 0.8333, 0.6667, 0.3801], ["Ga", 0.8333, 0.1667, 0.3801], ["N", 0.1667, 0.6667, 0.3664], ["N", 0.3333, 1.0, 0.3664], ["N", 0.1667, 0.1667, 0.3664], ["N", 0.3333, 0.5, 0.3664], ["N", 0.5, 0.8333, 0.3664], ["N", 0.5, 0.3333, 0.3664], ["N", 0.6667, 0.6667, 0.3664], ["N", 0.8333, 1.0, 0.3664], ["N", 0.6667, 0.1667, 0.3664], ["N", 0.8333, 0.5, 0.3664], ["N", 0.0, 0.8333, 0.3664], ["N", 1.0, 0.3333, 0.3664], ["H", 0.3333, 1.0, 0.3444], ["H", 0.1667, 0.1667, 0.3444], ["H", 0.3333, 0.5, 0.3444], ["H", 0.5, 0.8333, 0.3444], ["H", 0.6667, 0.6667, 0.3444], ["H", 0.6667, 0.1667, 0.3444], ["H", 0.8333, 0.5, 0.3444], ["H", 0.0, 0.8333, 0.3444], ["H", 1.0, 0.3333, 0.3444], ["Ga", 0.9992, 0.5009, 0.0036], ["Ga", 0.1731, 0.8501, 0.9996], ["Ga", 0.999, 0.0023, 0.9987], ["Ga", 0.161, 0.3328, 0.0014], ["Ga", 0.3301, 0.664, 0.9996], ["Ga", 0.3322, 0.1729, 0.0005], ["Ga", 0.5025, 0.496, 0.0014], ["Ga", 0.6639, 0.8263, 0.9977], ["Ga", 0.496, 0.9933, 0.9991], ["Ga", 0.6683, 0.3285, 0.0024], ["Ga", 0.8283, 0.6605, 0.9986], ["Ga", 0.833, 0.1632, 0.9983], ["N", 0.167, 0.6749, 0.0132], ["N", 0.338, 0.0089, 0.0143], ["N", 0.1638, 0.1676, 0.0146], ["N", 0.3342, 0.4986, 0.0133], ["N", 0.4992, 0.828, 0.0131], ["N", 0.5022, 0.3307, 0.0148], ["N", 0.6671, 0.6645, 0.0141], ["N", 0.8295, 0.9962, 0.0121], ["N", 0.6646, 0.1588, 0.0133], ["N", 0.8326, 0.5007, 0.0152], ["N", 0.9957, 0.8316, 0.012], ["N", 0.9962, 0.3311, 0.0152], ["Ga", 0.1674, 0.6689, 0.0556], ["Ga", 0.3346, 0.0016, 0.0559], ["Ga", 0.1662, 0.1666, 0.0561], ["Ga", 0.3337, 0.5001, 0.0557], ["Ga", 0.5005, 0.8327, 0.0552], ["Ga", 0.4999, 0.3325, 0.0564], ["Ga", 0.6674, 0.6671, 0.0557], ["Ga", 0.8326, 0.9995, 0.0548], ["Ga", 0.6664, 0.1647, 0.0555], ["Ga", 0.8331, 0.5011, 0.0566], ["Ga", 0.9988, 0.8327, 0.0549], ["Ga", 0.9991, 0.332, 0.0565], ["N", 0.0, 0.5, 0.0696], ["N", 0.1667, 0.8333, 0.0696], ["N", 0.0, 0.0, 0.0696], ["N", 0.1667, 0.3333, 0.0696], ["N", 0.3333, 0.6667, 0.0696], ["N", 0.3333, 0.1667, 0.0696], ["N", 0.5, 0.5, 0.0696], ["N", 0.6667, 0.8333, 0.0696], ["N", 0.5, 0.0, 0.0696], ["N", 0.6667, 0.3333, 0.0696], ["N", 0.8333, 0.6667, 0.0696], ["N", 0.8333, 0.1667, 0.0696], ["Ga", 0.0, 0.5, 0.1118], ["Ga", 0.1667, 0.8333, 0.1118], ["Ga", 0.0, 0.0, 0.1118], ["Ga", 0.1667, 0.3333, 0.1118], ["Ga", 0.3333, 0.6667, 0.1118], ["Ga", 0.3333, 0.1667, 0.1118], ["Ga", 0.5, 0.5, 0.1118], ["Ga", 0.6667, 0.8333, 0.1118], ["Ga", 0.5, 0.0, 0.1118], ["Ga", 0.6667, 0.3333, 0.1118], ["Ga", 0.8333, 0.6667, 0.1118], ["Ga", 0.8333, 0.1667, 0.1118], ["N", 0.1667, 0.6667, 0.1255], ["N", 0.3333, 1.0, 0.1255], ["N", 0.1667, 0.1667, 0.1255], ["N", 0.3333, 0.5, 0.1255], ["N", 0.5, 0.8333, 0.1255], ["N", 0.5, 0.3333, 0.1255], ["N", 0.6667, 0.6667, 0.1255], ["N", 0.8333, 1.0, 0.1255], ["N", 0.6667, 0.1667, 0.1255], ["N", 0.8333, 0.5, 0.1255], ["N", 0.0, 0.8333, 0.1255], ["N", 1.0, 0.3333, 0.1255], ["Ga", 0.1667, 0.6667, 0.1676], ["Ga", 0.3333, 1.0, 0.1676], ["Ga", 0.1667, 0.1667, 0.1676], ["Ga", 0.3333, 0.5, 0.1676], ["Ga", 0.5, 0.8333, 0.1676], ["Ga", 0.5, 0.3333, 0.1676], ["Ga", 0.6667, 0.6667, 0.1676], ["Ga", 0.8333, 1.0, 0.1676], ["Ga", 0.6667, 0.1667, 0.1676], ["Ga", 0.8333, 0.5, 0.1676], ["Ga", 0.0, 0.8333, 0.1676], ["Ga", 1.0, 0.3333, 0.1676], ["N", 0.0, 0.5, 0.1814], ["N", 0.1667, 0.8333, 0.1814], ["N", 0.0, 0.0, 0.1814], ["N", 0.1667, 0.3333, 0.1814], ["N", 0.3333, 0.6667, 0.1814], ["N", 0.3333, 0.1667, 0.1814], ["N", 0.5, 0.5, 0.1814], ["N", 0.6667, 0.8333, 0.1814], ["N", 0.5, 0.0, 0.1814], ["N", 0.6667, 0.3333, 0.1814], ["N", 0.8333, 0.6667, 0.1814], ["N", 0.8333, 0.1667, 0.1814], ["Ga", 0.0, 0.5, 0.2235], ["Ga", 0.1667, 0.8333, 0.2235], ["Ga", 0.0, 0.0, 0.2235], ["Ga", 0.1667, 0.3333, 0.2235], ["Ga", 0.3333, 0.6667, 0.2235], ["Ga", 0.3333, 0.1667, 0.2235], ["Ga", 0.5, 0.5, 0.2235], ["Ga", 0.6667, 0.8333, 0.2235], ["Ga", 0.5, 0.0, 0.2235], ["Ga", 0.6667, 0.3333, 0.2235], ["Ga", 0.8333, 0.6667, 0.2235], ["Ga", 0.8333, 0.1667, 0.2235], ["N", 0.1667, 0.6667, 0.2373], ["N", 0.3333, 1.0, 0.2373], ["N", 0.1667, 0.1667, 0.2373], ["N", 0.3333, 0.5, 0.2373], ["N", 0.5, 0.8333, 0.2373], ["N", 0.5, 0.3333, 0.2373], ["N", 0.6667, 0.6667, 0.2373], ["N", 0.8333, 1.0, 0.2373], ["N", 0.6667, 0.1667, 0.2373], ["N", 0.8333, 0.5, 0.2373], ["N", 0.0, 0.8333, 0.2373], ["N", 1.0, 0.3333, 0.2373], ["H", 0.3333, 1.0, 0.2592], ["H", 0.1667, 0.1667, 0.2592], ["H", 0.3333, 0.5, 0.2592], ["H", 0.5, 0.8333, 0.2592], ["H", 0.6667, 0.6667, 0.2592], ["H", 0.6667, 0.1667, 0.2592], ["H", 0.8333, 0.5, 0.2592], ["H", 0.0, 0.8333, 0.2592], ["H", 1.0, 0.3333, 0.2592], ["Be", 0.0093, 0.8746, 0.7904], ["O", 0.1565, 0.0383, 0.9141], ["Be", 0.5005, 0.9528, 0.8471], ["Be", 0.0256, 0.6547, 0.8219], ["O", 0.2274, 0.9519, 0.8702], ["Be", 0.3652, 0.9764, 0.9386], ["O", 0.7385, 0.4786, 0.7084], ["O", 0.6878, 0.6741, 0.6872], ["O", 0.3381, 0.3039, 0.7045], ["Be", 0.3375, 0.082, 0.8525], ["O", 0.1195, 0.5206, 0.9177], ["Be", 0.627, 0.5239, 0.901], ["Be", 0.6026, 0.2211, 0.8434], ["O", 0.4886, 0.7923, 0.9182], ["Be", 0.2513, 0.3011, 0.9495], ["O", 0.8654, 0.2295, 0.8173], ["O", 0.4698, 0.069, 0.8391], ["O", 0.4264, 0.1016, 0.9171], ["O", 0.4672, 0.8928, 0.7483], ["O", 0.1931, 0.7621, 0.7468], ["O", 0.1594, 0.3566, 0.9611], ["O", 0.8676, 0.8399, 0.7731], ["O", 0.1935, 0.3684, 0.6448], ["Be", 0.8698, 0.1974, 0.7038], ["O", 0.6158, 0.3193, 0.8188], ["Be", 0.3031, 0.5181, 0.7598], ["O", 0.5904, 0.3877, 0.9195], ["O", 0.0081, 0.3071, 0.8846], ["Be", 0.8454, 0.3326, 0.9582], ["O", 0.9701, 0.9535, 0.8731], ["Be", 0.9048, 0.586, 0.7142], ["O", 0.3577, 0.5333, 0.6866], ["Be", 0.7173, 0.7734, 0.7593], ["O", 0.6084, 0.9359, 0.8311], ["O", 0.7927, 0.267, 0.7162], ["Be", 0.4525, 0.3524, 0.939], ["Be", 0.5908, 0.2733, 0.7849], ["O", 0.6224, 0.5827, 0.8185], ["Be", 0.81, 0.8781, 0.879], ["La", 0.4331, 0.3653, 0.8328], ["Be", 0.3796, 0.0424, 0.8081], ["O", 0.031, 0.2703, 0.7132], ["O", 0.5105, 0.3612, 0.7702], ["Be", 0.0457, 0.1691, 0.736], ["La", 0.7917, 0.5597, 0.7874], ["Be", 0.0768, 0.3614, 0.7447], ["Be", 0.0508, 0.8147, 0.7042], ["O", 0.3288, 0.1692, 0.6462], ["Be", 0.346, 0.5066, 0.6516], ["Be", 0.3295, 0.8066, 0.7307], ["Be", 0.1946, 0.3208, 0.7882], ["O", 0.9666, 0.0166, 0.7295], ["Be", 0.7485, 0.4227, 0.8758], ["O", 0.7463, 0.3341, 0.7722], ["La", 0.4924, 0.7001, 0.8224], ["O", 0.7609, 0.9187, 0.9059], ["Be", 0.4102, 0.8468, 0.8994], ["La", 0.0727, 0.4013, 0.8378], ["La", 0.3443, 0.5501, 0.9024], ["O", 0.0276, 0.035, 0.9601], ["O", 0.5325, 0.006, 0.6433], ["O", 0.3168, 0.2118, 0.9615], ["O", 0.797, 0.623, 0.9574], ["La", 0.1368, 0.1621, 0.6749], ["Be", 0.9987, 0.4316, 0.8963], ["Be", 0.1047, 0.603, 0.7471], ["Be", 0.6698, 0.1532, 0.6453], ["O", 0.3896, 0.2117, 0.8744], ["Be", 0.729, 0.6375, 0.8464], ["Be", 0.8749, 0.3368, 0.7928], ["O", 0.4504, 0.9402, 0.9616], ["O", 0.1268, 0.9538, 0.7645], ["O", 0.7128, 0.3449, 0.9634], ["La", 0.5366, 0.7726, 0.6816], ["Be", 0.7435, 0.6398, 0.7163], ["O", 0.5227, 0.2053, 0.7056], ["O", 0.0362, 0.7454, 0.7946], ["O", 0.1438, 0.8164, 0.6428], ["La", 0.1471, 0.551, 0.6798], ["Be", 0.144, 0.0947, 0.8192], ["O", 0.8035, 0.1422, 0.6407], ["Be", 0.1735, 0.8326, 0.7755], ["O", 0.658, 0.288, 0.6424], ["O", 0.2947, 0.8292, 0.9205], ["La", 0.3371, 0.976, 0.6701], ["O", 0.8465, 0.1946, 0.9587], ["La", 0.3376, 0.1594, 0.7426], ["Be", 0.6362, 0.802, 0.924], ["Be", 0.9764, 0.892, 0.746], ["Be", 0.6795, 0.4542, 0.9505], ["O", 0.0022, 0.5373, 0.6429], ["O", 0.6861, 0.8589, 0.7294], ["O", 0.4785, 0.1133, 0.7791], ["O", 0.0056, 0.9541, 0.8187], ["O", 0.1596, 0.2635, 0.7571], ["O", 0.9728, 0.0302, 0.6422], ["Be", 0.387, 0.7926, 0.9444], ["O", 0.4853, 0.5123, 0.6407], ["O", 0.6502, 0.2642, 0.8749], ["Be", 0.14, 0.4917, 0.9509], ["Be", 0.301, 0.0867, 0.8981], ["O", 0.8209, 0.0475, 0.6886], ["Be", 0.5262, 0.2355, 0.8972], ["O", 0.7489, 0.7949, 0.8506], ["Be", 0.5299, 0.4925, 0.7546], ["O", 0.338, 0.7865, 0.6982], ["Be", 0.9958, 0.6766, 0.6536], ["O", 0.9074, 0.4925, 0.8834], ["O", 0.916, 0.7546, 0.7233], ["O", 0.9509, 0.3111, 0.7647], ["Be", 0.6554, 0.6434, 0.9494], ["Be", 0.8231, 0.9636, 0.7151], ["O", 0.6748, 0.6195, 0.7482], ["Be", 0.856, 0.3553, 0.7465], ["O", 0.8961, 0.6834, 0.8414], ["La", 0.9567, 0.1158, 0.9191], ["O", 0.1673, 0.9709, 0.7004], ["La", 0.5511, 0.388, 0.6715], ["O", 0.6113, 0.6384, 0.9159], ["O", 0.4152, 0.5152, 0.7414], ["O", 0.6746, 0.5167, 0.8708], ["O", 0.991, 0.475, 0.9636], ["O", 0.1853, 0.5224, 0.7422], ["O", 0.0195, 0.6742, 0.6886], ["Be", 0.2377, 0.8187, 0.8623], ["Be", 0.16, 0.0321, 0.948], ["O", 0.6581, 0.7819, 0.9593], ["O", 0.9506, 0.5245, 0.7393], ["Be", 0.6791, 0.307, 0.7126], ["La", 0.0493, 0.6951, 0.9343], ["La", 0.8186, 0.0139, 0.8085], ["O", 0.2894, 0.1085, 0.8208], ["O", 0.9599, 0.4947, 0.8096], ["O", 0.1903, 0.9138, 0.961], ["O", 0.2896, 0.483, 0.7923], ["O", 0.5421, 0.4797, 0.9627], ["O", 0.3337, 0.3611, 0.9221], ["O", 0.3401, 0.6506, 0.6432], ["O", 0.7126, 0.8417, 0.6441], ["Be", 0.759, 0.7315, 0.6579], ["Be", 0.829, 0.0211, 0.6535], ["Be", 0.4342, 0.9581, 0.7742], ["O", 0.3895, 0.8337, 0.8667], ["Be", 0.9248, 0.8498, 0.8449], ["Be", 0.9769, 0.6521, 0.8688], ["O", 0.3483, 0.5132, 0.8549], ["O", 0.2887, 0.6429, 0.9602], ["O", 0.1475, 0.2359, 0.816], ["O", 0.3135, 0.8866, 0.7956], ["Be", 0.0808, 0.923, 0.8881], ["O", 0.8496, 0.6786, 0.6432], ["Be", 0.5851, 0.8618, 0.7518], ["O", 0.1192, 0.6795, 0.8503], ["O", 0.6211, 0.8129, 0.7796], ["O", 0.0047, 0.7587, 0.8939], ["Be", 0.3598, 0.4481, 0.712]]}, "definitions": "The barrier for holes is the channel's valence edge less the insulator's, and that for electrons is the insulator's conduction edge less the channel's. By our own rule, the glass's valence edge passes over one filled level for every 20 anions, which in oxides usually puts it 0.2 to 0.7 eV under the highest, and with nitrogen can put it further. Its conduction edge passes over up to as many empty levels that are spread over fewer than ten atoms.", "run_times": ["r²SCAN and HSE06 on the channel's crystal (4 atoms): 11 s on 16 vCPUs (Intel Xeon).", "melt, quench and vibrations of the glass with PET-MAD, 6 runs (126 atoms): 3,064 to 4,142 s each on 4 vCPUs (AMD EPYC).", "r²SCAN relaxation of the glass in the DFT code, 6 runs (126 atoms): 111 to 193 s each on 16 vCPUs (AMD EPYC, Intel Xeon).", "levels of the glass in the DFT code, once with HSE06 and twice with dielectric-dependent PBE0, 6 runs (126 atoms): 184 to 277 s each on 16 vCPUs (AMD EPYC, Intel Xeon).", "melt and quench of the insulator on the channel with PET-MAD, 10 runs (324 atoms): 1,222 to 2,664 s each on 16 vCPUs (AMD EPYC, Intel Xeon).", "r²SCAN relaxation of the stack in the DFT code, 10 runs (414 atoms): 381 to 1,903 s each on 16 vCPUs (Intel Xeon)."]}